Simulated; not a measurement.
{"material": "P2₁3 CoSi(100) on Pm-3m LaPb₃(100)", "family": "joints between two conductors", "design": {"substrate": "LaPb3", "film": "CoSi", "fit": 1}, "method": "One abrupt interface between two stoichiometric slabs in vacuum, at 0 K, with the film strained to the substrate. Indices are on the axes of each space group's standard setting. Each crystal was relaxed beforehand in r²SCAN+rVV10 in VASP. The learned potential PET-MAD ranked its faces and endings, and with D3 chose the arrangement, and but for magnetic metals and some other magnets set the film's thinning and inner displacements and each slab's far face, which DFT holds as they are. r²SCAN+rVV10 in our DFT code (PAW, 480 eV, dipole correction) relaxed up to 6 Å on each side of the interface, and the same atoms of each slab alone, for up to three pairs of endings. The values are those of the pair with the highest work of separation less the cost of its two cuts, which is the potential's less what the bare slabs gain in DFT.", "check_against_measurements": {"summary": "The works were compared with published values for 30 pairs. The 6 pairs of solid elements, whose values rest on estimated surface energies, were 0.27 J/m² off (root mean square), but the 24 of a metal on a carbide, nitride or boride, mostly measured as liquid drops and then raised by 28% (the median by which the solid metals' calculated surface energies exceed their liquids' measured surface tensions), were 1.3 J/m² too high on average, and their differences hardly beat predicting none (1.15 against 1.26 J/m²). The work functions of 41 faces, nearly all of elements, were 0.31 eV off, and 0.11 eV too low on average. Works between other compounds, and the distance, are unchecked. About a fifth of the library was added after this comparison: most of its magnets, ordered alloys and semimetals, every crystal of over 24 atoms, and those with Pr, Nd or a noble gas.", "properties": {"work of separation": {"bar": "missed, with an error in a change of 1.18 J/m², against a bar of 0.45 and 1.44 for predicting no change", "least_change_taken_as_resolved": "1.45 J/m²"}, "contact potential": {"bar": "missed, with an error in a change of 0.41 eV, against a bar of 0.30 and 0.82 for predicting no change", "least_change_taken_as_resolved": "0.45 eV"}}}, "warnings": ["Nothing tests how far the two crystals would react in time, or whether this interface could be grown. Other faces, endings or oxygen contents can give very different values."], "substrate": {"formula": "LaPb3", "space_group": "Pm-3m", "lattice_lengths_A": [4.921, 4.921, 4.921], "face": "(100)", "cells_in_the_ending": 1, "outer_planes_before_relaxing": "LaPb, Pb₂ at 2.5 Å", "on_the_relaxed_bare_face": "each element's outermost atom lies at a depth of 0.0 Å for Pb and 0.3 Å for La", "bare_work_function_eV": 3.38}, "film": {"formula": "CoSi", "space_group": "P2_13", "lattice_lengths_A": [4.376, 4.376, 4.376], "face": "(100)", "cells_in_the_ending": 1, "outer_planes_before_relaxing": "CoSi, CoSi at 0.9 Å, CoSi at 2.2 Å", "on_the_relaxed_bare_face": "each element's outermost atom lies at a depth of 0.0 Å for Si and 0.0 Å for Co", "note": "The lattice lengths are the unstrained crystal's, and the bare levels the strained film's.", "bare_work_function_eV": 4.61}, "fit": "5 cells of CoSi(100) on 4 of LaPb₃(100), with [02-1] along [010], in 96.9 Å² and 168 atoms; the film is strained by +0.6% and +0.6% in the plane and −0.2% along its normal", "values": {"work_of_separation_J_per_m2": 2.19, "shortest_distance_across_A": 2.39, "contact_potential_eV": 1.23}, "standard_errors": {}, "definitions": {"work_of_separation_J_per_m2": "The energy to part the interface into two relaxed slabs, with the film still strained.", "shortest_distance_across_A": "The shortest distance between an atom of the substrate and one of the film.", "contact_potential_eV": "The film's work function less the substrate's, on the bare faces that join."}, "search": ["the learned potential PET-MAD, with D3's dispersion, relaxed 32 placings of 2 pairs of endings, and has a work of separation of 2.21 J/m² for this one", "LaPb₃ ends, before relaxing and in one cell of its face, in LaPb, Pb₂ at 2.5 Å", "CoSi ends, before relaxing and in one cell of its face, in CoSi, CoSi at 0.9 Å, CoSi at 2.2 Å", "CoSi is chiral, and the search may have laid it in either hand"], "other_endings": ["in the same DFT with LaPb₃ ending in Pb₂, LaPb at 2.5 Å, which ranks 0.46 J/m² behind: contact potential +0.43 eV and work of separation 1.70 J/m², with a bare work function of 4.17 eV for LaPb₃ and Co–Pb nearest across (its joined cell's furthest atom, of Pb, moved 0.93 Å)"], "bonding": "shortest distance across 2.39 Å (Co–La, the film's atom first); contacts within 1.17 times their covalent radii and 0.7 Å of both atoms' shortest: Co–La 7.2 per nm² at 2.39–3.42 Å, Co–Pb 6.2 per nm² at 2.70–3.11 Å, Si–Pb 2.1 per nm² at 2.82–2.85 Å, Si–La 7.2 per nm² at 2.84–3.53 Å", "structure": {"cell_A": [[9.842, 0.0, 0.0], [0.0, 9.842, 0.0], [0.0, 0.0, 40.32]], "symbols": "Pb Pb La Pb Pb Pb La Pb Pb Pb La Pb Pb Pb La Pb Pb Pb La Pb Pb Pb La Pb Pb Pb La Pb Pb Pb La Pb Pb Pb La Pb Pb Pb La Pb Pb Pb La Pb Pb Pb La Pb Co Si Si Co Co Si Si Co Co Si Si Co Co Si Si Co Co Si Si Co Co Si Si Co Co Si Si Co Co Si Si Co Co Si Si Co Co Si Si Co Co Si Si Co Co Si Si Co Co Si Si Co Co Si Si Co Co Si Si Co Co Si Si Co Co Si Si Co Co Si Si Co Co Si Si Co Co Si Si Co Co Si Si Co Co Si Si Co Co Si Si Co Co Si Si Co Co Si Si Co Co Si Si Co Co Si Si Co Co Si Si Co Co Si Si Co Co Si Si Co", "substrate_atoms": 48, "positions_from_the_learned_potential_A": [[0.0, 2.46, 6.96], [2.45, 9.83, 6.96], [9.84, 9.84, 9.72], [2.46, 2.45, 9.22], [0.0, 2.46, 12.05], [2.46, 0.0, 12.05], [0.0, 0.0, 14.52], [2.46, 2.46, 14.52], [0.01, 2.4, 16.99], [2.42, 9.73, 16.93], [9.84, 0.01, 19.51], [2.75, 2.46, 19.27], [0.0, 7.38, 6.96], [2.45, 4.91, 6.96], [9.84, 4.92, 9.72], [2.46, 7.38, 9.22], [0.0, 7.38, 12.05], [2.46, 4.92, 12.05], [0.0, 4.92, 14.52], [2.46, 7.38, 14.52], [9.71, 7.32, 17.01], [2.42, 4.89, 16.91], [0.23, 4.54, 19.59], [2.21, 7.37, 19.26], [4.92, 2.46, 6.96], [7.37, 9.83, 6.96], [4.91, 9.84, 9.72], [7.38, 2.45, 9.22], [4.92, 2.46, 12.05], [7.38, 0.0, 12.05], [4.92, 0.0, 14.52], [7.38, 2.46, 14.52], [4.99, 2.5, 16.91], [7.4, 0.08, 17.03], [4.86, 9.72, 19.38], [7.15, 2.53, 19.75], [4.92, 7.38, 6.96], [7.37, 4.91, 6.96], [4.91, 4.92, 9.72], [7.38, 7.38, 9.22], [4.92, 7.38, 12.05], [7.38, 4.92, 12.05], [4.92, 4.92, 14.52], [7.38, 7.38, 14.52], [5.06, 7.43, 16.87], [7.44, 4.86, 17.08], [4.8, 5.26, 19.33], [7.56, 7.35, 19.72], [9.01, 9.23, 33.3], [7.39, 7.52, 33.36], [0.2, 7.29, 32.73], [6.45, 9.46, 32.5], [8.27, 7.86, 31.22], [5.87, 7.65, 31.23], [7.23, 0.03, 30.43], [6.88, 5.76, 30.35], [9.0, 9.28, 29.1], [7.47, 7.53, 29.06], [0.21, 7.28, 28.25], [6.47, 9.42, 28.2], [8.29, 7.87, 26.93], [5.88, 7.65, 26.88], [7.23, 0.03, 26.07], [6.88, 5.76, 26.03], [9.01, 9.28, 24.78], [7.47, 7.53, 24.71], [0.23, 7.3, 23.9], [6.49, 9.41, 23.89], [8.27, 7.92, 22.62], [5.87, 7.64, 22.43], [7.29, 0.05, 21.7], [6.92, 5.71, 21.75], [1.14, 5.29, 33.3], [9.36, 3.58, 33.36], [2.17, 3.35, 32.73], [8.42, 5.53, 32.5], [0.4, 3.92, 31.22], [7.84, 3.71, 31.23], [9.2, 5.93, 30.43], [8.84, 1.82, 30.35], [1.13, 5.34, 29.1], [9.44, 3.59, 29.06], [2.18, 3.35, 28.25], [8.43, 5.48, 28.2], [0.42, 3.93, 26.93], [7.84, 3.71, 26.88], [9.2, 5.93, 26.08], [8.85, 1.82, 26.03], [1.12, 5.35, 24.78], [9.44, 3.59, 24.72], [2.2, 3.35, 23.88], [8.44, 5.49, 23.92], [0.42, 3.97, 22.64], [7.89, 3.74, 22.47], [9.25, 6.01, 21.87], [8.89, 1.82, 21.74], [5.08, 7.26, 33.3], [3.45, 5.55, 33.36], [6.11, 5.32, 32.73], [2.51, 7.49, 32.5], [4.33, 5.89, 31.22], [1.93, 5.68, 31.23], [3.3, 7.9, 30.43], [2.94, 3.79, 30.35], [5.07, 7.31, 29.1], [3.53, 5.56, 29.06], [6.12, 5.32, 28.25], [2.53, 7.45, 28.2], [4.35, 5.9, 26.93], [1.94, 5.68, 26.88], [3.29, 7.89, 26.07], [2.94, 3.79, 26.03], [5.06, 7.31, 24.78], [3.52, 5.55, 24.7], [6.12, 5.32, 23.9], [2.53, 7.44, 23.86], [4.35, 5.91, 22.62], [1.98, 5.7, 22.34], [3.39, 7.92, 21.76], [2.99, 3.76, 21.71], [7.04, 3.32, 33.3], [5.42, 1.61, 33.36], [8.07, 1.38, 32.73], [4.48, 3.56, 32.5], [6.3, 1.95, 31.22], [3.9, 1.74, 31.23], [5.27, 3.96, 30.43], [4.91, 9.7, 30.35], [7.03, 3.37, 29.1], [5.5, 1.63, 29.06], [8.09, 1.38, 28.25], [4.5, 3.51, 28.2], [6.32, 1.96, 26.93], [3.91, 1.74, 26.88], [5.26, 3.96, 26.07], [4.91, 9.69, 26.03], [7.03, 3.37, 24.78], [5.5, 1.61, 24.7], [8.1, 1.38, 23.89], [4.5, 3.5, 23.89], [6.32, 1.97, 22.62], [3.9, 1.77, 22.39], [5.34, 3.95, 21.83], [4.94, 9.68, 21.84], [3.11, 1.36, 33.3], [1.48, 9.49, 33.36], [4.14, 9.26, 32.73], [0.55, 1.59, 32.5], [2.37, 9.83, 31.22], [9.81, 9.62, 31.23], [1.33, 2.0, 30.43], [0.97, 7.73, 30.35], [3.1, 1.41, 29.1], [1.57, 9.5, 29.06], [4.15, 9.25, 28.25], [0.56, 1.55, 28.2], [2.38, 9.83, 26.93], [9.81, 9.62, 26.88], [1.33, 1.99, 26.07], [0.98, 7.73, 26.02], [3.1, 1.41, 24.78], [1.58, 9.5, 24.69], [4.13, 9.25, 23.93], [0.57, 1.56, 23.89], [2.38, 0.03, 22.59], [9.83, 9.63, 22.5], [1.34, 2.04, 21.72], [1.0, 7.7, 21.73]], "relaxed_positions_A": [[0.0, 2.46, 6.96], [2.45, 9.83, 6.96], [9.84, 9.84, 9.72], [2.46, 2.45, 9.22], [0.0, 2.46, 12.05], [2.46, 0.0, 12.05], [0.0, 0.0, 14.52], [2.46, 2.46, 14.52], [-0.06, 2.43, 16.98], [2.42, 9.76, 16.99], [9.85, 0.02, 19.51], [2.67, 2.49, 19.25], [0.0, 7.38, 6.96], [2.45, 4.91, 6.96], [9.84, 4.92, 9.72], [2.46, 7.38, 9.22], [0.0, 7.38, 12.05], [2.46, 4.92, 12.05], [0.0, 4.92, 14.52], [2.46, 7.38, 14.52], [9.69, 7.34, 17.05], [2.41, 4.91, 16.93], [0.19, 4.57, 19.6], [2.26, 7.34, 19.27], [4.92, 2.46, 6.96], [7.37, 9.83, 6.96], [4.91, 9.84, 9.72], [7.38, 2.45, 9.22], [4.92, 2.46, 12.05], [7.38, 0.0, 12.05], [4.92, 0.0, 14.52], [7.38, 2.46, 14.52], [5.0, 2.49, 16.95], [7.38, 0.09, 17.04], [4.82, 9.82, 19.46], [7.22, 2.53, 19.72], [4.92, 7.38, 6.96], [7.37, 4.91, 6.96], [4.91, 4.92, 9.72], [7.38, 7.38, 9.22], [4.92, 7.38, 12.05], [7.38, 4.92, 12.05], [4.92, 4.92, 14.52], [7.38, 7.38, 14.52], [5.06, 7.44, 16.94], [7.42, 4.89, 17.07], [4.82, 5.18, 19.32], [7.51, 7.39, 19.76], [9.01, 9.22, 33.34], [7.39, 7.51, 33.41], [0.2, 7.28, 32.78], [6.45, 9.45, 32.55], [8.27, 7.85, 31.27], [5.87, 7.64, 31.28], [7.23, 0.02, 30.47], [6.87, 5.75, 30.39], [9.0, 9.27, 29.14], [7.47, 7.52, 29.1], [0.21, 7.28, 28.3], [6.46, 9.41, 28.24], [8.29, 7.86, 26.97], [5.88, 7.64, 26.93], [7.23, 0.01, 26.12], [6.87, 5.74, 26.07], [9.02, 9.27, 24.8], [7.47, 7.52, 24.75], [0.24, 7.29, 23.94], [6.49, 9.41, 23.92], [8.28, 7.92, 22.66], [5.88, 7.62, 22.46], [7.33, 0.03, 21.76], [6.94, 5.68, 21.77], [1.14, 5.28, 33.34], [9.36, 3.57, 33.41], [2.17, 3.34, 32.78], [8.42, 5.52, 32.55], [0.4, 3.91, 31.27], [7.84, 3.7, 31.28], [9.2, 5.92, 30.47], [8.84, 1.81, 30.39], [1.13, 5.33, 29.14], [9.44, 3.59, 29.1], [2.18, 3.34, 28.3], [8.43, 5.47, 28.24], [0.41, 3.92, 26.97], [7.84, 3.7, 26.93], [9.21, 5.92, 26.12], [8.85, 1.8, 26.07], [1.14, 5.34, 24.79], [9.44, 3.58, 24.75], [2.21, 3.34, 23.91], [8.44, 5.49, 23.95], [0.44, 3.95, 22.65], [7.91, 3.72, 22.49], [9.25, 6.01, 21.93], [8.9, 1.79, 21.74], [5.07, 7.25, 33.34], [3.45, 5.54, 33.41], [6.11, 5.31, 32.78], [2.51, 7.48, 32.55], [4.33, 5.88, 31.27], [1.93, 5.67, 31.28], [3.3, 7.89, 30.47], [2.94, 3.78, 30.39], [5.07, 7.3, 29.14], [3.53, 5.55, 29.1], [6.12, 5.31, 28.3], [2.53, 7.44, 28.24], [4.35, 5.89, 26.97], [1.94, 5.67, 26.93], [3.29, 7.88, 26.12], [2.94, 3.77, 26.07], [5.06, 7.29, 24.79], [3.52, 5.54, 24.73], [6.13, 5.3, 23.94], [2.54, 7.45, 23.87], [4.36, 5.89, 22.63], [1.99, 5.67, 22.36], [3.41, 7.9, 21.78], [3.03, 3.75, 21.7], [7.04, 3.31, 33.34], [5.42, 1.61, 33.41], [8.07, 1.37, 32.78], [4.48, 3.55, 32.55], [6.3, 1.94, 31.27], [3.9, 1.73, 31.28], [5.26, 3.95, 30.47], [4.91, 9.69, 30.39], [7.03, 3.36, 29.14], [5.5, 1.62, 29.1], [8.09, 1.37, 28.3], [4.5, 3.51, 28.24], [6.32, 1.95, 26.97], [3.91, 1.74, 26.93], [5.26, 3.95, 26.12], [4.91, 9.67, 26.08], [7.03, 3.36, 24.8], [5.5, 1.6, 24.74], [8.11, 1.37, 23.93], [4.5, 3.5, 23.9], [6.34, 1.94, 22.64], [3.9, 1.75, 22.42], [5.39, 3.92, 21.87], [4.97, 9.67, 21.84], [3.11, 1.35, 33.34], [1.48, 9.48, 33.41], [4.14, 9.25, 32.78], [0.55, 1.58, 32.55], [2.36, 9.82, 31.27], [9.81, 9.61, 31.28], [1.33, 1.99, 30.47], [0.97, 7.72, 30.39], [3.1, 1.4, 29.14], [1.57, 9.49, 29.1], [4.15, 9.24, 28.3], [0.56, 1.54, 28.24], [2.38, 9.83, 26.97], [9.81, 9.61, 26.93], [1.33, 1.98, 26.11], [0.98, 7.71, 26.07], [3.1, 1.39, 24.79], [1.57, 9.49, 24.73], [4.14, 9.24, 23.97], [0.57, 1.56, 23.9], [2.39, 0.0, 22.6], [9.85, 9.62, 22.53], [1.35, 2.02, 21.74], [1.01, 7.69, 21.73]], "largest_force_eV_per_A": 0.031}, "run_times": ["structure search with the learned potential PET-MAD and D3 (168 atoms): 279 s on 16 vCPUs (AMD EPYC).", "r²SCAN+rVV10 relaxation of a slab in our DFT code, 5 runs (48 to 168 atoms): 60 to 403 s each on 16 vCPUs (Intel Xeon).", "r²SCAN+rVV10 single point of a slab in our DFT code, 2 runs (168 atoms): 183 to 437 s each on 60 vCPUs (AMD EPYC, Intel Xeon).", "r²SCAN+rVV10 single point of a slab in our DFT code, 3 runs (48 to 120 atoms): 61 to 139 s each on 16 vCPUs (Intel Xeon)."]}